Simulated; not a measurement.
{"guest": "Ga", "face": "Pd(100)", "about": "Ga in place of Pd, from the face inwards. That bears on whether it gathers at the face of a growing film of Pd, or is buried in it.", "method": "Plane-wave PAW DFT in VASP 6.6.1, with its usual datasets at 450 eV. rev-vdW-DF2 made the structures, from the proposals of the learned potential PET-MAD. RPBE, BEEF-vdW and r²SCAN+rVV10 are single points on those, with all lengths scaled to each one's own lattice. The face is an ideal one, in a small cell with no other defect, and energies are electronic unless they say otherwise. The slab is Pd48, 9.7 Å thick with its lowest 16 atoms held, in a cell of 0.61 nm² by 23.3 Å. Its k-mesh is 3×3 for structures and 5×5 for energies, which are extrapolated from a Gaussian smearing of 0.2 eV, and have a dipole correction. The slab's runs have no spin, and each state was tested for a magnet from one start in rev-vdW-DF2. Against rev-vdW-DF2's, lengths are +1.8% in RPBE, +1.8% in BEEF-vdW, -0.3% in r²SCAN+rVV10. The guest is counted from GaH3 less 3/2 H2, in the gas, and the atom that it replaces from solid Pd.", "search": "One Pd atom was replaced in each of 3 of its planes. At each site, PET-MAD relaxed 32 starts up to 1.5 Å off the site, and DFT the lowest one or two that stayed within 2.4 Å of it and left the other atoms on theirs. Any structure in which whole planes of the film had slid was set aside, even if lower, since these values are for the unfaulted film. The guest may be lower between the atoms, on top of the face, or where a neighbour has filled the site, none of which is sought here, and nor is any barrier.", "known_errors": ["Our check against measurements, mostly quoted ones, had only lone atoms in pure metals, with no halogen and only two on a lattice site. It added the interstitials' zero-point energies. For the deepest H's energy against the enthalpy of solution in the bulk, in 14 cases (H), rev-vdW-DF2 was off by a mean 0.11 eV (24% of their mean size), and by 21% in the changes between them, which met our mark. The first figure is 42% in RPBE, 52% in BEEF-vdW and 23% in r²SCAN+rVV10. For the face's state against the deepest, beside the enthalpy of segregation, in 15 cases (C, S, Si and H), rev-vdW-DF2 was off by a mean 0.29 eV (23% of their mean size), and by 56% in the changes between them, which missed our mark. The first figure is 25% in RPBE, 25% in BEEF-vdW and 30% in r²SCAN+rVV10. Those on a lattice site were off by 0.70 eV (50%) and 0.75 eV (79%), against measurements that we had marked beforehand as weak.", "In random samples, the differences between a case's states and tops moved by a mean 0.01 eV (1% of their mean size) and at most 0.10 eV, in 174 cases, with two more k-points each way in rev-vdW-DF2. Lone atoms' formation energies then moved by a mean 0.01 eV (1% of their mean size) and at most 0.14 eV, in 171 cases. The Bader charges' grid wasn't tested.", "Our DFT code, a second code with its own datasets, differed on the energies between states and tops by a mean 0.02 eV (1% of their mean size) and at most 0.14 eV, in 122 cases, and in r²SCAN+rVV10 by a mean 0.02 eV (1% of their mean size) and at most 0.15 eV, in 122 cases. It didn't repeat the formation energies.", "On lattice sites, a larger slab moved those differences in rev-vdW-DF2 by a mean 0.11 eV (13% of their mean size) and at most 0.53 eV, in 18 cases, and the formation energies by a mean 0.09 eV (5% of their mean size) and at most 0.59 eV, in 20 cases.", "Between the atoms, a larger slab moved those differences in rev-vdW-DF2 by a mean 0.08 eV (4% of their mean size) and at most 0.37 eV, in 9 cases, and the formation energies by a mean 0.05 eV (4% of their mean size) and at most 0.20 eV, in 9 cases.", "With three times the starts, on the same potential, 1 of 119 states and 1 of 15 tops were new or over 0.05 eV lower."], "sites": [{"site_under_the_outermost_atoms_Å": 0.0, "the_guest_lies": "in the site", "formation_energy_eV": {"rev-vdW-DF2": -3.61, "RPBE": -3.13, "BEEF-vdW": -3.35, "r²SCAN+rVV10": -3.71, "range": "0.58 eV, 17% of their mean size", "signs": "agree"}, "energy_over_that_at_3.9_Å_eV": {"rev-vdW-DF2": -0.02, "RPBE": 0.1, "BEEF-vdW": 0.07, "r²SCAN+rVV10": 0.06, "range": "0.12 eV, of values near zero", "signs": "too near zero to tell"}, "in_rev-vdW-DF2": {"move_off_the_site_Å": 0.11, "height_over_the_clean_face's_outermost_atoms_Å": -0.11, "nearest_neighbours_Å": {"Pd": [2.66, 2.66, 2.67, 2.67, 2.69, 2.69, 2.69, 2.69]}, "bader_charge_e": 0.57, "largest_move_of_a_film_atom_Å": 0.08, "it_and_its_neighbours_Å": "Ga 0.00 0.00 -0.11; Pd 1.95 0.00 -1.93; Pd -1.95 0.00 -1.93; Pd 0.00 1.95 -1.93; Pd 0.00 -1.95 -1.93; Pd 1.90 -1.90 0.03; Pd -1.90 -1.90 0.02; Pd -1.90 1.90 0.03; Pd 1.90 1.90 0.02"}}, {"site_under_the_outermost_atoms_Å": 1.9, "the_guest_lies": "in the site", "formation_energy_eV": {"rev-vdW-DF2": -3.65, "RPBE": -3.29, "BEEF-vdW": -3.48, "r²SCAN+rVV10": -3.84, "range": "0.55 eV, 15% of their mean size", "signs": "agree"}, "energy_over_that_at_3.9_Å_eV": {"rev-vdW-DF2": -0.06, "RPBE": -0.06, "BEEF-vdW": -0.05, "r²SCAN+rVV10": -0.07, "range": "0.02 eV, of values near zero", "signs": "agree"}, "in_rev-vdW-DF2": {"move_off_the_site_Å": 0.04, "height_over_the_clean_face's_outermost_atoms_Å": -1.89, "nearest_neighbours_Å": {"Pd": [2.69, 2.69, 2.69, 2.69, 2.73, 2.73, 2.74, 2.74, 2.76, 2.76, 2.76, 2.76]}, "bader_charge_e": 0.74, "largest_move_of_a_film_atom_Å": 0.03, "it_and_its_neighbours_Å": "Ga 0.00 0.00 -1.89; Pd 0.00 1.93 -0.01; Pd 0.00 -1.93 -0.01; Pd 1.93 0.00 -0.01; Pd -1.93 0.00 -0.01; Pd -1.93 -1.93 -1.93; Pd -1.93 1.93 -1.93; Pd 1.93 1.93 -1.93; Pd 1.93 -1.93 -1.93; Pd -1.93 0.00 -3.86; Pd 1.93 0.00 -3.86; Pd 0.00 1.93 -3.86; Pd 0.00 -1.93 -3.86"}}, {"site_under_the_outermost_atoms_Å": 3.9, "the_guest_lies": "in the site", "formation_energy_eV": {"rev-vdW-DF2": -3.59, "RPBE": -3.22, "BEEF-vdW": -3.43, "r²SCAN+rVV10": -3.77, "range": "0.55 eV, 16% of their mean size", "signs": "agree"}, "in_rev-vdW-DF2": {"move_off_the_site_Å": 0.01, "height_over_the_clean_face's_outermost_atoms_Å": -3.87, "nearest_neighbours_Å": {"Pd": [2.72, 2.73, 2.73, 2.73, 2.73, 2.73, 2.73, 2.73, 2.75, 2.75, 2.75, 2.75]}, "bader_charge_e": 0.71, "largest_move_of_a_film_atom_Å": 0.04, "it_and_its_neighbours_Å": "Ga 0.00 0.00 -3.87; Pd -1.93 1.93 -3.89; Pd -1.93 -1.93 -3.89; Pd 1.93 -1.93 -3.89; Pd 1.93 0.00 -1.95; Pd -1.93 0.00 -1.94; Pd 1.93 1.93 -3.89; Pd 0.00 1.93 -1.94; Pd 0.00 -1.93 -1.94; Pd 1.93 0.00 -5.82; Pd -1.93 0.00 -5.82; Pd 0.00 1.93 -5.83; Pd 0.00 -1.94 -5.83"}}], "run_times": ["rev-vdW-DF2 single points on a crystal at several volumes in VASP (1 atoms): 374 s on 16 vCPUs (AMD EPYC).", "RPBE single points on a crystal at several volumes in VASP (1 atoms): 25 s on 16 vCPUs (AMD EPYC).", "BEEF-vdW single points on a crystal at several volumes in VASP (1 atoms): 225 s on 16 vCPUs (Intel Xeon).", "r²SCAN+rVV10 single points on a crystal at several volumes in VASP (1 atoms): 84 s on 16 vCPUs (AMD EPYC).", "a search with the learned potential PET-MAD, 4 runs (48 atoms): 38 to 59 s each on 16 vCPUs (AMD EPYC).", "rev-vdW-DF2 relaxation of a slab in VASP, with the learned potential PET-MAD choosing the steps, 5 runs (48 atoms): 507 to 585 s each on 16 vCPUs (AMD EPYC).", "rev-vdW-DF2 single point on a slab in VASP, with Bader's charges by critic2, 4 runs (48 atoms): 614 to 1,019 s each on 16 vCPUs (AMD EPYC, Intel Xeon).", "RPBE, BEEF-vdW and r²SCAN+rVV10 single points on a slab in VASP, 4 runs (48 atoms): 4,014 to 5,235 s each on 16 vCPUs (AMD EPYC, Intel Xeon).", "rev-vdW-DF2 test for spin in VASP, 4 runs (48 atoms): 913 to 1,526 s each on 16 vCPUs (AMD EPYC).", "rev-vdW-DF2 relaxation of a molecule, and its single points in four functionals, in VASP, 2 runs (2 to 4 atoms): 132 to 321 s each on 16 vCPUs (AMD EPYC)."]}